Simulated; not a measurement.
{"formula": "Zr2TeS3", "space_group": "C2/m", "property": "electric field gradients and quadrupole couplings", "method": {"name": "r²SCAN+rVV10", "program": "dft", "known_error": "In our tests on 74 crystals, 83 quadrupole couplings of various elements lay typically 10% from the measured ones, and within 25% four times in five, though small ones can be far off."}, "notes": ["The gradients are for atoms at rest. Vzz is the tensor's principal value of largest size. A coupling is the size of eQVzz/h, for the isotope's tabulated quadrupole moment Q (Stone, IAEA, INDC(NDS)-0833, 2021). A site's number counts its element's sites in the structure's order.", "Spin–orbit coupling is left out, which can move the gradients at and beside Te. In our tests it moved some heavy elements' by next to nothing, and Bi's in Bi₂Se₃ by over half."], "caution": "The crystal's structure or ground state is in some doubt; see the notes after the results.", "values": {"sites": {"Zr1": {"Vzz_1e21_V_per_m2": 1.11, "asymmetry": 0.44, "isotope": "91Zr", "quadrupole_coupling_size_MHz": 4.73, "highest_NQR_line_MHz": 1.37}, "Zr2": {"Vzz_1e21_V_per_m2": -1.17, "asymmetry": 0.24, "isotope": "91Zr", "quadrupole_coupling_size_MHz": 4.98, "highest_NQR_line_MHz": 1.48}, "Te": {"Vzz_1e21_V_per_m2": 7.21, "asymmetry": 0.58}, "S1": {"Vzz_1e21_V_per_m2": -0.79, "asymmetry": 0.08, "Vzz_axis": "at 67° to its shortest bond (to Zr)", "isotope": "33S", "quadrupole_coupling_size_MHz": 1.32, "highest_NQR_line_MHz": 0.663}, "S2": {"Vzz_1e21_V_per_m2": -1.29, "asymmetry": 0.6, "Vzz_axis": "along b", "isotope": "33S", "quadrupole_coupling_size_MHz": 2.16, "highest_NQR_line_MHz": 1.14}, "S3": {"Vzz_1e21_V_per_m2": -0.88, "asymmetry": 0.3, "Vzz_axis": "towards a neighbouring Zr", "isotope": "33S", "quadrupole_coupling_size_MHz": 1.47, "highest_NQR_line_MHz": 0.746}}}, "structure": {"cell": {"a": 14.169, "b": 3.753, "c": 12.967, "beta": 117.4}, "sites": [["Zr", "4i", 0.2526, 0, 0.1232], ["Zr", "4i", 0.2458, 0, 0.6203], ["Te", "4i", 0.1009, 0, 0.2159], ["S", "4i", 0.139, 0, 0.7347], ["S", "4i", 0.3622, 0, 0.5125], ["S", "4i", 0.3618, 0, 0.014]], "relaxed_in": "r²SCAN+rVV10", "starting_structure": "a calculated one from the Alexandria database"}, "ground_state": {"method": "r²SCAN+rVV10", "program": "dft", "energy_above_hull_meV_per_atom": 12, "magnetic_order": "none"}, "notes_on_the_results": {"notes": ["By Löwdin's projections, S1's p orbital along the axis of Vzz holds 1.56 electrons, and the two across it 1.55 each on average; S2's p orbital along the axis of Vzz holds 1.55 electrons, and the two across it 1.54 each on average; S3's p orbital along the axis of Vzz holds 1.55 electrons, and the two across it 1.54 each on average. These counts move charge from anions to cations, so they compare only between sites with like neighbours, and to about 0.03 electron. In our tests an imbalance of under 0.2 electron followed the gradient poorly.", "The remaining notes are on the crystal's structure and ground state.", "In r²SCAN+rVV10, a gap as narrow as this crystal's is often half the real one, or less."]}, "run_times": {"this_property": ["r²SCAN+rVV10 single point with electric field gradients (12 atoms, 144 k-points): 7 s on 16 vCPUs (AMD EPYC).", "r²SCAN+rVV10 single point (12 atoms, 144 k-points): 14 s on 16 vCPUs (AMD EPYC).", "Together these used 5.6 vCPU-minutes."]}}